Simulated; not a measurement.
{"material": "amorphous SiO₂/largely crystalline HfO₂ with an oxide layer of 50% Bi and 50% Zr", "family": "dipole layers between amorphous silica and largely crystalline hafnia", "design": {"dopant": "Bi", "codopant": "Zr", "share": 50}, "added_cations_1e14_per_cm2": {"Bi": 3.63, "Zr": 3.63}, "method": "Learned potentials made this structure. NEP89 quenched the two films, and PET-MAD relaxed them, and then, with every mass set to 25 u, melted the middle of the stack at 5000 K, held it at 3200 K for 4.5 ps, cooled it to 1400 K in 9 ps and then to 100 K, and relaxed it. r²SCAN at 500 eV (PAW, Γ point, dipole correction) then relaxed it for up to 12 steps, towards 0.12 eV/Å. Atoms tagged 0 stayed where the potentials put them, and those tagged 2 moved as one body. The undoped stacks' and crystalline oxides' values were calculated beforehand in the DFT code, with the same PAW files. A threshold shift is the vacuum step of a blank, which is the same stack with a layer of HfO₂, less this stack's.", "check_against_measurements": "This method missed its check: for six elements, differences between mean shifts were 0.32 V off, where 0.25 was allowed and predicting no change gives 0.44. That supports a large change's direction, and not its size. The other quantities are unchecked. No measured shift was compared for Bi. No measured shift was compared for Zr.", "limits": "There is no silicon channel, gate metal or fixed charge, and the layer was put at the interface by hand. The potentials have no explicit long-range electrostatics. PET-MAD's energies favour large dipoles more than r²SCAN's do, so it probably exaggerates differences between layers. The slab's free faces can set its gap. The melt's height is fixed by an assumed volume for each oxide, which the added thickness mostly repeats.", "note": "This is one small glass. Its step scatters from glass to glass by 0.6 to 1.2 V, depending on the layer, so only the mean of many is a prediction. A state's shares are as the DFT code divides it among the atoms, and another division would give other shares.", "zero_of_the_shifts": "The blank only adds HfO₂ to HfO₂, which should shift nothing, yet its vacuum step lies 0.26 ± 0.05 V from that of the stack with no layer, for an unknown cause. So the zero of these shifts is unsure by about that much, and those from the blank were mostly more negative than the measured ones.", "threshold_shift_of_all_cells_V": {"mean": -0.333, "standard_error": 0.068, "cells": 127, "mean_from_the_stack_with_no_layer": -0.069}, "r2SCAN": {"vacuum_step_hafnia_less_silica_eV": -0.963, "slab_gap_eV": 3.857, "highest_filled_state_shares": {"O": 0.94, "Si": 0.0, "Hf": 0.05, "Zr": 0.0, "Bi": 0.01}, "lowest_empty_state_shares": {"O": 0.44, "Si": 0.02, "Hf": 0.14, "Zr": 0.11, "Bi": 0.29}, "threshold_shift_V": -0.664, "largest_force_left_eV_per_angstrom": 0.087, "dopants": {"Bi": {"effective_coordination_number": 3.16, "oxygen_bond_angstrom": 2.146, "share_of_its_oxygens_on_Si": 0.23, "share_of_its_oxygens_on_Hf": 0.69}, "Zr": {"effective_coordination_number": 5.97, "oxygen_bond_angstrom": 2.126, "share_of_its_oxygens_on_Si": 0.33, "share_of_its_oxygens_on_Hf": 0.62}}, "Si_O_Si_bridges": 42, "oxygens_on_one_Si": 12, "O_O_bonds": 0}, "structure_from_the_learned_potentials": {"cell_angstrom": [10.5, 10.5, 30.0], "elements": "O O O Si O Si Si Si O O O O O O Si O Si Si O O O O O O Si O Si O O Si Si Si O Si O O O Si Si O O O O O O O O Si O O O Si O Si O O O O O O Si O Si O Si O Si O Si O Si O O O O O O O Hf O O O O O O Hf Hf Hf O Hf O Hf O O Hf O O O O O O O O O O Hf O O Hf O O O O Hf O Hf Hf O O O O Hf O Hf O O Hf O O O Hf Hf O O Hf Hf Hf Hf O Hf Hf O O Hf Zr Zr O Bi Bi Zr O Zr O O O O O O O Bi O O O O Bi O", "tags": "1010001111111110011110001100010101011111001110111010111000000010011100001121121121221222111112221212112112221122111122222121122111112122222122211111111111111111111111", "positions_angstrom": [[6.005, 7.894, 11.63], [4.009, 0.845, 6.053], [2.33, 8.166, 15.518], [4.506, 9.771, 6.168], [3.148, 3.468, 6.52], [2.521, 4.906, 7.116], [3.428, 5.502, 10.076], [9.227, 2.964, 9.515], [7.416, 0.694, 11.657], [10.178, 5.5, 11.144], [5.39, 2.44, 15.018], [2.25, 1.18, 12.867], [3.15, 7.009, 10.631], [1.603, 2.7, 14.866], [7.005, 2.228, 11.466], [4.399, 2.02, 8.413], [7.486, 9.611, 6.359], [4.793, 1.183, 9.774], [4.794, 0.068, 12.855], [3.456, 0.812, 10.619], [8.704, 9.484, 13.113], [7.993, 0.663, 6.218], [10.472, 0.589, 6.602], [8.596, 8.468, 5.945], [9.018, 0.255, 14.088], [7.539, 6.026, 10.673], [9.773, 7.464, 6.5], [3.448, 8.718, 5.456], [9.188, 4.302, 8.63], [3.341, 0.226, 12.13], [3.411, 1.947, 7.115], [8.932, 6.621, 11.321], [0.634, 7.739, 5.611], [1.558, 7.042, 14.578], [2.069, 1.305, 7.773], [2.757, 9.222, 12.128], [1.767, 7.034, 12.962], [1.085, 2.124, 13.462], [0.714, 4.214, 11.155], [8.156, 3.034, 10.685], [2.666, 6.396, 6.408], [0.243, 10.16, 8.998], [9.103, 8.029, 10.414], [2.254, 4.61, 10.787], [1.964, 5.738, 15.512], [9.349, 5.873, 6.428], [5.653, 10.232, 9.809], [2.156, 7.854, 11.57], [1.013, 8.19, 10.507], [8.902, 1.745, 8.496], [5.64, 2.274, 10.603], [9.834, 4.478, 7.141], [4.992, 5.4, 10.572], [6.872, 2.434, 14.414], [0.218, 3.02, 10.16], [1.863, 9.152, 7.296], [10.144, 7.732, 8.077], [6.03, 9.548, 5.586], [9.42, 3.087, 6.336], [0.948, 4.583, 7.29], [9.185, 1.55, 6.896], [3.348, 5.159, 8.474], [6.049, 6.669, 10.546], [7.209, 9.273, 7.922], [2.166, 7.961, 6.182], [6.845, 3.015, 12.885], [10.342, 8.585, 9.472], [10.164, 1.309, 13.632], [1.078, 0.036, 7.658], [4.611, 9.432, 7.765], [5.838, 8.989, 8.72], [5.655, 7.423, 9.108], [10.154, 4.17, 16.799], [5.538, 4.762, 16.95], [1.68, 4.31, 24.491], [0.957, 3.164, 18.81], [7.747, 6.056, 15.364], [4.119, 0.801, 24.541], [9.736, 4.29, 19.082], [8.388, 4.339, 20.656], [1.715, 2.563, 22.535], [8.267, 5.824, 18.58], [1.679, 0.81, 24.488], [6.932, 7.804, 24.492], [1.137, 0.805, 20.717], [5.556, 4.304, 23.018], [0.308, 4.306, 23.016], [8.225, 6.053, 24.116], [0.551, 4.402, 20.872], [7.329, 2.521, 20.437], [5.836, 0.809, 20.846], [9.48, 7.796, 18.747], [3.459, 9.739, 19.18], [4.122, 4.303, 24.542], [5.556, 0.802, 23.019], [9.369, 0.806, 24.544], [10.491, 7.188, 15.056], [1.717, 9.554, 22.534], [8.397, 7.875, 17.029], [9.372, 4.305, 24.541], [6.114, 9.47, 19.066], [0.468, 7.816, 20.813], [9.688, 2.558, 22.726], [8.276, 7.723, 20.378], [5.692, 6.065, 19.016], [8.223, 9.553, 24.117], [9.693, 9.558, 22.728], [4.44, 2.553, 22.728], [7.478, 9.701, 20.528], [5.329, 7.795, 17.098], [6.966, 6.055, 22.532], [9.691, 6.055, 22.722], [3.123, 4.534, 20.185], [4.925, 0.699, 18.907], [5.78, 7.704, 20.951], [1.728, 7.087, 17.218], [8.222, 2.555, 24.119], [4.441, 9.552, 22.726], [6.968, 9.549, 22.535], [6.931, 4.307, 24.488], [1.681, 7.804, 24.485], [1.235, 2.894, 16.823], [1.717, 6.052, 22.529], [6.815, 6.405, 17.15], [3.132, 6.644, 18.432], [4.442, 6.052, 22.726], [0.305, 0.808, 23.018], [8.378, 0.902, 20.886], [3.579, 2.145, 19.467], [5.807, 4.221, 20.795], [4.644, 7.954, 19.303], [1.949, 2.7, 20.44], [9.373, 7.803, 24.538], [3.058, 7.772, 20.682], [0.308, 7.804, 23.013], [5.56, 7.802, 23.019], [2.972, 6.052, 24.114], [2.971, 2.554, 24.117], [4.121, 7.802, 24.542], [7.119, 5.972, 20.474], [2.973, 9.551, 24.116], [6.965, 2.553, 22.536], [6.928, 0.803, 24.488], [4.679, 4.032, 18.875], [6.574, 9.591, 12.532], [1.88, 6.128, 20.362], [6.027, 2.514, 18.782], [4.757, 9.302, 15.638], [4.219, 4.147, 15.417], [1.713, 9.397, 20.251], [6.599, 8.748, 14.483], [8.595, 8.002, 14.735], [9.34, 9.912, 15.437], [0.383, 1.175, 17.086], [9.047, 9.758, 19.01], [8.766, 6.877, 12.909], [7.928, 3.231, 15.336], [0.746, 3.483, 12.614], [5.044, 0.346, 16.971], [8.9, 0.77, 17.464], [0.925, 8.604, 18.312], [3.248, 3.491, 17.177], [8.743, 2.585, 18.832], [0.461, 6.094, 18.649], [9.324, 4.694, 14.857], [7.525, 0.927, 14.323]]}, "structure_after_r2SCAN": {"cell_angstrom": [10.5, 10.5, 30.0], "elements": "O O O Si O Si Si Si O O O O O O Si O Si Si O O O O O O Si O Si O O Si Si Si O Si O O O Si Si O O O O O O O O Si O O O Si O Si O O O O O O Si O Si O Si O Si O Si O Si O O O O O O O Hf O O O O O O Hf Hf Hf O Hf O Hf O O Hf O O O O O O O O O O Hf O O Hf O O O O Hf O Hf Hf O O O O Hf O Hf O O Hf O O O Hf Hf O O Hf Hf Hf Hf O Hf Hf O O Hf Zr Zr O Bi Bi Zr O Zr O O O O O O O Bi O O O O Bi O", "tags": "1010001111111110011110001100010101011111001110111010111000000010011100001121121121221222111112221212112112221122111122222121122111112122222122211111111111111111111111", "positions_angstrom": [[6.048, 7.862, 11.606], [4.009, 0.845, 6.053], [2.31, 8.228, 15.347], [4.506, 9.771, 6.168], [3.148, 3.468, 6.52], [2.521, 4.906, 7.116], [3.474, 5.5, 10.064], [9.284, 2.961, 9.499], [7.47, 0.693, 11.59], [10.225, 5.507, 11.062], [5.361, 2.414, 14.908], [2.236, 1.141, 12.797], [3.215, 7.02, 10.565], [1.676, 2.72, 14.74], [7.079, 2.23, 11.424], [4.399, 2.02, 8.413], [7.486, 9.611, 6.359], [4.84, 1.206, 9.759], [4.823, 0.089, 12.789], [3.495, 0.877, 10.592], [8.729, 9.475, 13.021], [7.993, 0.663, 6.218], [10.472, 0.589, 6.602], [8.596, 8.468, 5.945], [9.037, 0.251, 13.992], [7.582, 6.013, 10.599], [9.773, 7.464, 6.5], [3.448, 8.718, 5.456], [9.188, 4.302, 8.63], [3.367, 0.236, 12.074], [3.411, 1.947, 7.115], [8.966, 6.606, 11.265], [0.634, 7.739, 5.611], [1.562, 7.068, 14.441], [2.069, 1.305, 7.773], [2.81, 9.227, 12.02], [1.755, 7.05, 12.832], [1.097, 2.12, 13.374], [0.759, 4.223, 11.088], [8.278, 3.038, 10.723], [2.666, 6.396, 6.408], [0.243, 10.16, 8.998], [9.129, 8.044, 10.412], [2.311, 4.621, 10.795], [2.023, 5.774, 15.347], [9.349, 5.873, 6.428], [5.662, 10.229, 9.809], [2.197, 7.866, 11.471], [1.063, 8.171, 10.402], [8.902, 1.745, 8.496], [5.736, 2.301, 10.527], [9.834, 4.478, 7.141], [5.032, 5.38, 10.562], [6.859, 2.408, 14.358], [0.308, 3.035, 10.06], [1.863, 9.152, 7.296], [10.144, 7.732, 8.077], [6.03, 9.548, 5.586], [9.42, 3.087, 6.336], [0.948, 4.583, 7.29], [9.185, 1.55, 6.896], [3.348, 5.159, 8.474], [6.088, 6.65, 10.518], [7.209, 9.273, 7.922], [2.166, 7.961, 6.182], [6.877, 3.012, 12.837], [10.346, 8.593, 9.454], [10.166, 1.329, 13.551], [1.078, 0.036, 7.658], [4.611, 9.432, 7.765], [5.838, 8.989, 8.72], [5.655, 7.423, 9.108], [10.144, 4.281, 16.594], [5.473, 4.841, 16.754], [1.635, 4.408, 24.286], [0.889, 3.231, 18.632], [7.705, 6.067, 15.225], [4.074, 0.898, 24.336], [9.675, 4.378, 18.905], [8.337, 4.422, 20.475], [1.67, 2.661, 22.329], [8.216, 5.907, 18.404], [1.634, 0.908, 24.282], [6.886, 7.902, 24.286], [1.091, 0.9, 20.514], [5.511, 4.402, 22.812], [0.263, 4.404, 22.81], [8.18, 6.151, 23.91], [0.502, 4.501, 20.673], [7.27, 2.609, 20.23], [5.789, 0.9, 20.637], [9.436, 7.879, 18.579], [3.405, 9.845, 19.003], [4.076, 4.4, 24.336], [5.511, 0.9, 22.813], [9.324, 0.903, 24.338], [10.506, 7.198, 14.97], [1.672, 9.652, 22.328], [8.326, 7.933, 16.854], [9.327, 4.402, 24.336], [6.063, 9.571, 18.854], [0.413, 7.906, 20.599], [9.643, 2.655, 22.52], [8.23, 7.81, 20.189], [5.645, 6.167, 18.824], [8.178, 9.65, 23.912], [9.648, 9.656, 22.522], [4.394, 2.65, 22.523], [7.42, 9.788, 20.323], [5.26, 7.874, 16.916], [6.921, 6.153, 22.327], [9.646, 6.153, 22.517], [3.062, 4.627, 19.976], [4.866, 0.791, 18.697], [5.738, 7.812, 20.742], [1.666, 7.146, 17.048], [8.177, 2.652, 23.913], [4.396, 9.649, 22.52], [6.922, 9.647, 22.329], [6.886, 4.404, 24.283], [1.636, 7.901, 24.28], [1.193, 2.988, 16.667], [1.672, 6.149, 22.324], [6.746, 6.477, 16.984], [3.076, 6.728, 18.249], [4.396, 6.15, 22.52], [0.26, 0.906, 22.813], [8.328, 0.993, 20.652], [3.534, 2.237, 19.286], [5.753, 4.316, 20.588], [4.586, 8.056, 19.11], [1.902, 2.794, 20.247], [9.328, 7.901, 24.332], [3.004, 7.868, 20.485], [0.263, 7.902, 22.808], [5.514, 7.9, 22.813], [2.927, 6.15, 23.908], [2.926, 2.652, 23.911], [4.076, 7.9, 24.336], [7.071, 6.057, 20.279], [2.928, 9.649, 23.91], [6.92, 2.651, 22.33], [6.883, 0.901, 24.283], [4.622, 4.115, 18.681], [6.603, 9.595, 12.458], [1.831, 6.223, 20.171], [5.972, 2.598, 18.568], [4.695, 9.353, 15.444], [4.181, 4.141, 15.224], [1.656, 9.498, 20.038], [6.604, 8.765, 14.377], [8.601, 8.009, 14.653], [9.358, 9.92, 15.342], [0.298, 1.283, 16.871], [9.002, 9.831, 18.807], [8.791, 6.842, 12.846], [7.9, 3.2, 15.302], [0.743, 3.471, 12.527], [4.932, 0.401, 16.771], [8.827, 0.863, 17.28], [0.895, 8.684, 18.122], [3.209, 3.56, 17.008], [8.676, 2.691, 18.616], [0.408, 6.172, 18.457], [9.229, 4.686, 14.679], [7.535, 0.909, 14.237]]}, "run_times": ["melt and quench of 2 cells with the learned potential PET-MAD, 64 runs (166 atoms): 2,964 to 5,564 s each on 4 vCPUs (AMD EPYC).", "r²SCAN relaxation, 128 runs (166 atoms): 110 to 725 s each on 16 vCPUs (AMD EPYC, Intel Xeon).", "HSE06 single point, 4 runs (166 atoms): 494 to 808 s each on 16 vCPUs (AMD EPYC, Intel Xeon)."]}